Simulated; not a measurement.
{"formula": "Li2SO4", "space_group": "P2_1/c", "property": "electronic permittivity and Born charges", "method": {"name": "HSE06 perturbation theory, with the ions held, on the structure from r²SCAN", "program": "dft", "known_error": "In our tests of HSE06 on 19 crystals without moments, the electronic permittivity was typically 2% from the measured one, and at worst 35% too low."}, "notes": ["The indices and the reflectance, at normal incidence, hold well below the gap and above the vibrations, and the polarisability is by Clausius and Mossotti's relation. A single permittivity is a mean over directions, and the single index and the reflectance follow from the mean electronic permittivity. The principal indices are listed lowest first, and the birefringence is their spread.", "Tensors have x along a and y in the plane of a and b, and a Born tensor is that of the atom at its site's listed position, with a row for each direction of the field. An element's sites are numbered in the structure's order.", "The structure's stability wasn't tested in HSE06.", "The remaining notes are on the crystal's structure and ground state.", "The gap in r²SCAN is typically 20 to 30% too narrow, by our tests."], "caution": "The crystal's structure or ground state is in some doubt; see the notes after the results.", "values": {"electronic_permittivity": 2.16, "refractive_index": 1.47, "principal_refractive_indices": [1.464, 1.47, 1.473], "birefringence": 0.008, "reflectance_below_the_gap": 0.036, "electronic_polarisability_Å3_per_formula_unit": 5.42, "electronic_permittivity_tensor": [[2.14, 0, 0], [0, 2.17, 0], [0, 0, 2.16]], "born_charges_e": [{"site": "Li1", "mean": 1.08, "tensor": [[1.08, 0.11, -0.07], [-0.11, 1.09, 0.01], [0.05, -0.04, 1.06]]}, {"site": "Li2", "mean": 1.09, "tensor": [[1.09, -0.08, 0.06], [0.05, 1.08, -0.03], [-0.04, 0.06, 1.09]]}, {"site": "S", "mean": 3.38, "tensor": [[3.35, 0.02, 0.05], [-0.04, 3.38, -0.02], [0.02, 0.04, 3.4]]}, {"site": "O1", "mean": -1.39, "tensor": [[-1.98, 0.39, 0.17], [0.35, -1.22, -0.12], [0.12, -0.13, -0.99]]}, {"site": "O2", "mean": -1.37, "tensor": [[-1.01, -0.06, 0.09], [-0.06, -2.12, -0.14], [0.08, -0.12, -0.98]]}, {"site": "O3", "mean": -1.37, "tensor": [[-1.05, -0.26, 0.29], [-0.22, -1.26, 0.37], [0.3, 0.43, -1.79]]}, {"site": "O4", "mean": -1.41, "tensor": [[-1.48, 0.08, -0.59], [0.11, -0.96, 0.18], [-0.53, 0.17, -1.79]]}]}, "measured": ["Measured: refractive index 1.465 (at 589 nm, sodium D line).", "Measured: size of the birefringence 0.01 (at 589 nm)."], "structure": {"cell": {"a": 8.441, "b": 4.949, "c": 8.208, "beta": 107.82}, "sites": [["Li", "4e", 0.1199, 0.0708, 0.2998], ["Li", "4e", 0.3713, 0.0762, 0.0621], ["S", "4e", 0.248, 0.5649, 0.1866], ["O", "4e", 0.1003, 0.0521, 0.7224], ["O", "4e", 0.2247, 0.6409, 0.6577], ["O", "4e", 0.2718, 0.0646, 0.5335], ["O", "4e", 0.3948, 0.5089, 0.3361]], "relaxed_in": "r²SCAN", "starting_structure": "a measured one from the Crystallography Open Database"}, "ground_state": {"method": "r²SCAN", "program": "dft", "energy_above_hull_meV_per_atom": 0, "magnetic_order": "none"}, "notes_on_the_results": {"notes": ["The remaining notes are on the crystal's structure and ground state.", "Only estimates put some other structures of this formula higher, so one may still be lower. They rest partly on a stored DFT result in the DFT code's r²SCAN+rVV10, shifted by a fit to the scale of the DFT code's r²SCAN, and partly on a structure that a learned potential relaxed, and DFT didn't."]}, "run_times": {"this_property": ["HSE06 single point (28 atoms, 12 k-points): 11 s on 16 vCPUs (AMD EPYC).", "HSE06 DFPT permittivity and Born charges with their ground state (28 atoms, 12 k-points, further k-points of its own for the field's response): 70 s on 16 vCPUs (AMD EPYC).", "Together these used 22 vCPU-minutes."]}}